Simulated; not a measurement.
{"material": "NbPd₃ on H-terminated diamond(001)", "family": "contacts to diamond", "design": {"semiconductor": "diamond", "face": "(001)", "contact": "NbPd3", "termination": "H"}, "name": "NbPd₃ on H-terminated diamond(001)", "semiconductor": "diamond", "semiconductor_face": "(001)", "contact": "NbPd3", "contact_structure": "relaxed from COD 1538101", "contact_space_group": "I4/mmm", "spin": "none, so any magnetic order is left out", "terminating_element": "H", "segregated_element": null, "method": "Periodic cells of alternating semiconductor and contact, each with two interfaces and its own orientation of the contact, which takes the strain. The learned potential PET-MAD chose each cell's endings and arrangement. Our DFT code then relaxed all but the semiconductor's middle in r²SCAN (PAW, 480 eV). A barrier joins r²SCAN's Fermi level to the bulk's HSE06 band edges through the electrostatic potential in that middle, with spin–orbit coupling in the valence edge. It and the interface energy are means of the cell's two interfaces. The interface energy is against the bulk semiconductor and the strained contact, whose strain energy is the learned potential's, at the chemical potentials given, which are in the middle of any range that is left free, and against the pure element for any added atoms. That with no reservoir has each cell at the potentials that favour it least, of those that the two crystals allow. A relaxation has settled once its forces are under 0.12 eV/Å and the next step promises under 0.03 eV, or once they are under 0.35 eV/Å and two steps have gained under 0.03 eV.", "check_against_measurements": {"summary": "This method failed its comparison with measurements on such contacts. Against published hole barriers of 38 contacts on bare or terminated diamond, it was 0.62 eV off (root mean square), and 0.31 eV too high on average. The difference between two contacts or terminations was 0.66 eV off, which ties with the 0.67 eV of predicting none. Compounds and interface energies are unchecked. That comparison came before terminated faces were made to keep their order, and a rerun of most of those cases was no better. The calculated gap is 5.30 eV, against a measured 5.47 (as quoted by Baumann and Nemanich, Journal of Applied Physics 83, 2072, 1998). So these values are this method's, and aren't known to be a real contact's.", "properties": {}}, "notes": ["with one cell, the barrier is that of the arrangement found, and another search could give a different one", "every interface is clean and at 0 K; the search lets the outer 3 to 4 Å of each crystal mix, which for a reactive metal can take up most or all of the contact, as that may be only 11 Å thick", "the search is short and can miss the lowest arrangement, and the barriers have no image lowering or band bending", "the k-mesh is shifted to leave out the zone's centre, so states at a band's very edge aren't sampled; a negative barrier means that the Fermi level lies in the band, and its size is rough", "VASP supplied the band edges' small steps from the k-mesh to the true extrema, and the spin–orbit shift", "each face has one terminating atom for each of its outer atoms, and the search favoured arrangements that keep that layer on it under the contact"], "caution": "Some of these results are doubtful; see the notes after them.", "electron_barrier_eV": 4.86, "hole_barrier_eV": 0.43, "hse06_band_gap_eV": 5.3, "interface_energy_J_per_m2": 1.86, "interface_energy_with_no_reservoir_J_per_m2": 2.19, "values_are": "means over the cells", "cells_without_a_result": 0, "barrier_standard_error_eV": 0.14, "barrier_standard_error_is": "from the 0.14 eV by which such a contact's cells usually scatter", "chemical_potentials_against_the_elements_eV": {"C": 0.0, "Nb": -0.89, "Pd": -0.3}, "cells": [{"contact_face": "(101)", "contact_strains_percent": [3.5, -6.2], "area_angstrom2": 50.7, "formula": "C168H16Nb9Pd34", "electron_barrier_eV": 4.86, "hole_barrier_eV": 0.43, "interface_energy_J_per_m2": 1.86, "k_mesh": [6, 4, 1], "largest_force_eV_per_angstrom": 0.318, "relaxation_settled": true, "thickest_mixed_layer_angstrom": 0.0, "contact_atoms": 43, "contact_atoms_over_3.6_angstrom_from_the_semiconductors": 38, "structure_from_the_learned_potential": {"lattice_angstrom": [[5.035, 0.0, 0.0], [0.0, 10.071, 0.0], [-1.43, 3.224, 35.684]], "species": ["Nb", "Nb", "Nb", "Pd", "Pd", "Pd", "Pd", "Pd", "Pd", "Pd", "Pd", "H", "H", "H", "H", "H", "H", "H", "H", "C", "C", "C", "C", "C", "C", "C", "C", "C", "C", "C", "C", "C", "C", "C", "C", "C", "C", "C", "C", "C", "C", "C", "C", "C", "C", "C", "C", "C", "C", "C", "C", "C", "C", "C", "C", "C", "C", "C", "C", "C", "C", "C", "C", "C", "C", "C", "C", "C", "C", "C", "C", "C", "C", "C", "C", "C", "C", "C", "C", "C", "C", "C", "C", "C", "C", "C", "C", "C", "C", "C", "C", "C", "C", "C", "C", "C", "C", "C", "C", "C", "C", "C", "C", "C", "C", "C", "C", "C", "C", "C", "C", "C", "C", "C", "C", "C", "C", "C", "C", "C", "C", "C", "C", "C", "C", "C", "C", "C", "C", "C", "C", "C", "C", "C", "C", "C", "C", "C", "C", "C", "C", "C", "C", "C", "C", "C", "C", "C", "C", "C", "C", "C", "C", "C", "C", "C", "C", "C", "C", "C", "C", "C", "C", "C", "C", "C", "C", "C", "C", "C", "C", "C", "C", "C", "C", "C", "C", "C", "C", "C", "C", "C", "C", "C", "C", "C", "C", "H", "H", "H", "H", "H", "H", "H", "H", "Pd", "Pd", "Pd", "Pd", "Pd", "Pd", "Pd", "Pd", "Nb", "Nb", "Nb", "Pd", "Pd", "Pd", "Pd", "Pd", "Pd", "Pd", "Pd", "Pd", "Nb", "Nb", "Nb", "Pd", "Pd", "Pd", "Pd", "Pd", "Pd", "Pd", "Pd", "Pd"], "cartesian_positions_angstrom": [[4.631, 3.591, -14.267], [1.279, 6.948, -14.13], [3.004, 0.256, -14.125], [2.074, 4.546, -13.481], [3.858, 7.908, -13.399], [0.537, 1.356, -13.371], [3.122, 2.337, -12.503], [1.35, 8.992, -12.439], [4.677, 5.421, -12.482], [3.865, -0.107, -11.738], [2.194, 6.528, -11.75], [1.22, 6.298, -9.847], [3.814, 1.262, -9.849], [1.233, 1.249, -9.844], [1.248, 8.817, -9.834], [3.804, 3.782, -9.842], [3.802, 6.298, -9.842], [1.237, 3.78, -9.839], [3.792, 8.803, -9.838], [0.816, 1.26, -8.833], [4.232, 3.777, -8.835], [0.812, 3.776, -8.83], [0.817, 8.818, -8.825], [4.238, 1.258, -8.828], [0.805, 6.297, -8.814], [4.237, 8.813, -8.824], [4.228, 6.292, -8.824], [1.168, 0.006, -8.014], [1.171, 2.519, -8.02], [1.167, 7.557, -8.015], [3.872, 0.002, -8.014], [3.876, 2.517, -8.018], [1.166, 5.035, -8.015], [3.869, 5.032, -8.019], [3.87, 7.554, -8.014], [2.518, 0.002, -7.206], [2.521, 2.517, -7.208], [2.518, 7.555, -7.204], [2.52, 5.034, -7.209], [0.008, 2.521, -7.031], [5.04, 0.001, -7.026], [0.003, 7.554, -7.024], [5.033, 5.036, -7.03], [2.518, 1.26, -6.281], [2.518, 6.292, -6.284], [2.519, 3.778, -6.284], [2.518, 8.815, -6.28], [0.002, 1.261, -6.179], [5.038, 8.813, -6.174], [5.039, 3.778, -6.178], [0.002, 6.293, -6.174], [1.273, 1.26, -5.338], [3.766, 3.776, -5.341], [3.762, 6.293, -5.34], [3.764, 1.257, -5.34], [3.761, 8.813, -5.338], [1.276, 3.774, -5.339], [1.278, 6.295, -5.338], [1.275, 8.812, -5.336], [3.763, 2.516, -4.452], [1.273, 2.518, -4.45], [3.764, 7.553, -4.451], [3.765, 10.071, -4.448], [3.761, 5.035, -4.452], [1.271, 7.552, -4.448], [1.272, 0.001, -4.449], [1.273, 5.034, -4.451], [2.518, 7.553, -3.561], [2.518, 0.0, -3.561], [2.518, 2.518, -3.561], [2.518, 5.036, -3.561], [0.0, 7.553, -3.561], [0.0, 0.0, -3.561], [0.0, 2.518, -3.561], [5.036, 5.036, -3.561], [2.518, 8.812, -2.67], [2.518, 1.259, -2.67], [2.518, 3.777, -2.67], [2.518, 6.294, -2.67], [0.0, 8.812, -2.67], [0.0, 1.259, -2.67], [5.036, 3.777, -2.67], [5.036, 6.294, -2.67], [3.777, 6.294, -1.78], [3.777, 8.812, -1.78], [3.777, 1.259, -1.78], [3.777, 3.777, -1.78], [1.259, 6.294, -1.78], [1.259, 8.812, -1.78], [1.259, 1.259, -1.78], [1.259, 3.777, -1.78], [3.777, 7.553, -0.89], [3.777, 10.071, -0.89], [3.777, 2.518, -0.89], [3.777, 5.036, -0.89], [1.259, 7.553, -0.89], [1.259, 10.071, -0.89], [1.259, 2.518, -0.89], [1.259, 5.036, -0.89], [0.0, 5.036, 0.0], [0.0, 7.553, 0.0], [0.0, 0.0, 0.0], [0.0, 2.518, 0.0], [2.518, 5.036, 0.0], [2.518, 7.553, 0.0], [2.518, 0.0, 0.0], [2.518, 2.518, 0.0], [0.0, 6.294, 0.89], [0.0, 8.812, 0.89], [0.0, 1.259, 0.89], [5.036, 3.777, 0.89], [2.518, 6.294, 0.89], [2.518, 8.812, 0.89], [2.518, 1.259, 0.89], [2.518, 3.777, 0.89], [1.259, 3.777, 1.78], [1.259, 6.294, 1.78], [1.259, 8.812, 1.78], [1.259, 1.259, 1.78], [3.777, 3.777, 1.78], [3.777, 6.294, 1.78], [3.777, 8.812, 1.78], [3.777, 1.259, 1.78], [1.259, 5.036, 2.67], [1.259, 7.553, 2.67], [1.259, 0.0, 2.67], [1.259, 2.518, 2.67], [3.777, 5.036, 2.67], [3.777, 7.553, 2.67], [3.777, 0.0, 2.67], [3.777, 2.518, 2.67], [2.518, 2.518, 3.561], [2.518, 5.036, 3.561], [2.518, 7.553, 3.561], [2.518, 0.0, 3.561], [5.036, 2.518, 3.561], [5.036, 5.036, 3.561], [5.036, 7.553, 3.561], [0.0, 0.0, 3.561], [2.518, 6.309, 4.45], [5.036, 6.308, 4.451], [2.519, 8.798, 4.452], [-0.003, 3.763, 4.449], [2.518, 1.272, 4.451], [5.035, 1.272, 4.45], [2.519, 3.763, 4.45], [5.037, 8.798, 4.452], [1.259, 6.305, 5.34], [3.777, 6.307, 5.34], [3.778, 8.798, 5.342], [3.776, 3.764, 5.342], [3.777, 1.271, 5.341], [1.258, 1.272, 5.34], [1.258, 3.762, 5.338], [1.26, 8.799, 5.34], [3.775, 0.001, 6.182], [1.259, 10.069, 6.18], [3.776, 5.036, 6.177], [1.258, 5.032, 6.18], [3.771, 7.552, 6.285], [1.256, 7.552, 6.281], [1.262, 2.516, 6.28], [3.778, 2.519, 6.281], [2.518, 10.071, 7.032], [5.035, -0.002, 7.029], [2.517, 5.035, 7.026], [5.033, 5.037, 7.027], [2.511, 7.553, 7.209], [5.032, 7.552, 7.206], [0.004, 2.516, 7.209], [2.519, 2.519, 7.209], [2.516, 8.905, 8.019], [2.521, 1.164, 8.025], [2.517, 3.872, 8.02], [2.514, 6.199, 8.015], [0.001, 3.873, 8.018], [5.034, 8.905, 8.017], [5.031, 6.2, 8.017], [5.038, 1.162, 8.02], [3.776, 9.26, 8.831], [1.256, 5.841, 8.822], [3.782, 0.802, 8.828], [1.255, 9.261, 8.829], [3.778, 4.23, 8.82], [1.259, 4.229, 8.825], [1.259, 0.808, 8.838], [3.774, 5.841, 8.826], [3.763, 8.835, 9.839], [1.256, 1.238, 9.845], [1.247, 8.825, 9.836], [3.774, 6.272, 9.835], [1.253, 3.798, 9.836], [1.258, 6.271, 9.839], [3.792, 3.817, 9.848], [3.783, 1.218, 9.855], [3.843, 2.565, 11.724], [2.28, 6.24, 12.021], [2.025, 8.842, 12.101], [1.329, 3.635, 12.419], [4.63, 0.041, 12.443], [4.785, 7.353, 12.777], [2.158, 1.157, 13.33], [3.93, 4.652, 13.39], [4.74, 2.178, 14.074], [1.336, 5.622, 14.199], [3.153, 8.884, 14.256], [3.867, 6.552, 15.216], [0.571, 9.842, 15.061], [2.221, 3.221, 15.091], [1.392, 7.524, 16.038], [3.121, 0.846, 15.99], [4.753, 4.143, 16.023], [3.99, 8.55, 16.968], [0.631, 1.778, 16.901], [2.265, 5.147, 16.948], [1.491, 9.551, 17.82], [3.135, 2.81, 17.82], [4.812, 6.158, 17.836], [2.329, 7.18, 18.699], [4.014, 0.503, 18.721], [0.614, 3.794, 18.682], [4.888, 8.189, 19.586], [1.52, 1.468, 19.641], [3.178, 4.788, 19.606], [2.379, 9.157, 20.483], [4.071, 2.46, 20.556], [0.699, 5.778, 20.458]]}, "structure_relaxed_in_r2scan": {"lattice_angstrom": [[5.035, 0.0, 0.0], [0.0, 10.071, 0.0], [-1.44, 3.211, 35.754]], "species": ["Nb", "Nb", "Nb", "Pd", "Pd", "Pd", "Pd", "Pd", "Pd", "Pd", "Pd", "H", "H", "H", "H", "H", "H", "H", "H", "C", "C", "C", "C", "C", "C", "C", "C", "C", "C", "C", "C", "C", "C", "C", "C", "C", "C", "C", "C", "C", "C", "C", "C", "C", "C", "C", "C", "C", "C", "C", "C", "C", "C", "C", "C", "C", "C", "C", "C", "C", "C", "C", "C", "C", "C", "C", "C", "C", "C", "C", "C", "C", "C", "C", "C", "C", "C", "C", "C", "C", "C", "C", "C", "C", "C", "C", "C", "C", "C", "C", "C", "C", "C", "C", "C", "C", "C", "C", "C", "C", "C", "C", "C", "C", "C", "C", "C", "C", "C", "C", "C", "C", "C", "C", "C", "C", "C", "C", "C", "C", "C", "C", "C", "C", "C", "C", "C", "C", "C", "C", "C", "C", "C", "C", "C", "C", "C", "C", "C", "C", "C", "C", "C", "C", "C", "C", "C", "C", "C", "C", "C", "C", "C", "C", "C", "C", "C", "C", "C", "C", "C", "C", "C", "C", "C", "C", "C", "C", "C", "C", "C", "C", "C", "C", "C", "C", "C", "C", "C", "C", "C", "C", "C", "C", "C", "C", "C", "H", "H", "H", "H", "H", "H", "H", "H", "Pd", "Pd", "Pd", "Pd", "Pd", "Pd", "Pd", "Pd", "Nb", "Nb", "Nb", "Pd", "Pd", "Pd", "Pd", "Pd", "Pd", "Pd", "Pd", "Pd", "Nb", "Nb", "Nb", "Pd", "Pd", "Pd", "Pd", "Pd", "Pd", "Pd", "Pd", "Pd"], "cartesian_positions_angstrom": [[4.635, 3.604, -14.352], [1.282, 6.971, -14.176], [3.003, 0.272, -14.195], [2.028, 4.544, -13.523], [3.838, 7.924, -13.458], [0.558, 1.391, -13.426], [3.162, 2.359, -12.566], [1.38, 9.023, -12.51], [4.645, 5.429, -12.559], [3.918, -0.099, -11.782], [2.202, 6.548, -11.776], [1.218, 6.298, -9.856], [3.82, 1.256, -9.847], [1.241, 1.259, -9.848], [1.242, 8.812, -9.852], [3.804, 3.782, -9.851], [3.811, 6.294, -9.851], [1.236, 3.783, -9.848], [3.803, 8.799, -9.844], [0.831, 1.262, -8.832], [4.228, 3.782, -8.839], [0.814, 3.78, -8.838], [0.826, 8.816, -8.835], [4.247, 1.26, -8.826], [0.806, 6.298, -8.824], [4.24, 8.807, -8.828], [4.226, 6.292, -8.83], [1.177, 0.002, -8.022], [1.176, 2.525, -8.023], [1.171, 7.555, -8.023], [3.877, -0.001, -8.026], [3.878, 2.521, -8.023], [1.168, 5.038, -8.024], [3.866, 5.034, -8.022], [3.869, 7.551, -8.018], [2.527, 0.005, -7.218], [2.527, 2.514, -7.215], [2.518, 7.557, -7.21], [2.518, 5.036, -7.215], [0.01, 2.518, -7.03], [5.043, 0.001, -7.03], [0.005, 7.556, -7.026], [5.036, 5.034, -7.031], [2.518, 1.258, -6.288], [2.522, 6.294, -6.292], [2.527, 3.776, -6.292], [2.521, 8.819, -6.29], [0.002, 1.259, -6.179], [5.041, 8.816, -6.176], [5.046, 3.776, -6.18], [0.006, 6.294, -6.181], [1.275, 1.258, -5.341], [3.771, 3.78, -5.347], [3.766, 6.297, -5.346], [3.762, 1.261, -5.341], [3.765, 8.814, -5.343], [1.285, 3.776, -5.345], [1.282, 6.295, -5.344], [1.279, 8.812, -5.34], [3.763, 2.523, -4.453], [1.272, 2.518, -4.453], [3.762, 7.554, -4.452], [3.765, 10.072, -4.451], [3.762, 5.038, -4.454], [1.272, 7.552, -4.451], [1.272, 0.0, -4.45], [1.272, 5.035, -4.454], [2.518, 7.553, -3.561], [2.518, 0.0, -3.561], [2.518, 2.518, -3.561], [2.518, 5.036, -3.561], [0.0, 7.553, -3.561], [0.0, 0.0, -3.561], [0.0, 2.518, -3.561], [5.036, 5.036, -3.561], [2.518, 8.812, -2.67], [2.518, 1.259, -2.67], [2.518, 3.777, -2.67], [2.518, 6.294, -2.67], [0.0, 8.812, -2.67], [0.0, 1.259, -2.67], [5.036, 3.777, -2.67], [5.036, 6.294, -2.67], [3.777, 6.294, -1.78], [3.777, 8.812, -1.78], [3.777, 1.259, -1.78], [3.777, 3.777, -1.78], [1.259, 6.294, -1.78], [1.259, 8.812, -1.78], [1.259, 1.259, -1.78], [1.259, 3.777, -1.78], [3.777, 7.553, -0.89], [3.777, 10.071, -0.89], [3.777, 2.518, -0.89], [3.777, 5.036, -0.89], [1.259, 7.553, -0.89], [1.259, 10.071, -0.89], [1.259, 2.518, -0.89], [1.259, 5.036, -0.89], [0.0, 5.036, 0.0], [0.0, 7.553, 0.0], [0.0, 0.0, 0.0], [0.0, 2.518, 0.0], [2.518, 5.036, 0.0], [2.518, 7.553, 0.0], [2.518, 0.0, 0.0], [2.518, 2.518, 0.0], [0.0, 6.294, 0.89], [0.0, 8.812, 0.89], [0.0, 1.259, 0.89], [5.036, 3.777, 0.89], [2.518, 6.294, 0.89], [2.518, 8.812, 0.89], [2.518, 1.259, 0.89], [2.518, 3.777, 0.89], [1.259, 3.777, 1.78], [1.259, 6.294, 1.78], [1.259, 8.812, 1.78], [1.259, 1.259, 1.78], [3.777, 3.777, 1.78], [3.777, 6.294, 1.78], [3.777, 8.812, 1.78], [3.777, 1.259, 1.78], [1.259, 5.036, 2.67], [1.259, 7.553, 2.67], [1.259, 0.0, 2.67], [1.259, 2.518, 2.67], [3.777, 5.036, 2.67], [3.777, 7.553, 2.67], [3.777, 0.0, 2.67], [3.777, 2.518, 2.67], [2.518, 2.518, 3.561], [2.518, 5.036, 3.561], [2.518, 7.553, 3.561], [2.518, 0.0, 3.561], [5.036, 2.518, 3.561], [5.036, 5.036, 3.561], [5.036, 7.553, 3.561], [0.0, 0.0, 3.561], [2.518, 6.309, 4.451], [5.038, 6.308, 4.45], [2.519, 8.797, 4.45], [-0.001, 3.763, 4.448], [2.514, 1.271, 4.451], [5.033, 1.272, 4.449], [2.516, 3.765, 4.45], [5.036, 8.799, 4.45], [1.26, 6.31, 5.34], [3.778, 6.311, 5.337], [3.778, 8.795, 5.339], [3.776, 3.761, 5.336], [3.774, 1.271, 5.339], [1.255, 1.274, 5.34], [1.257, 3.758, 5.339], [1.26, 8.793, 5.337], [3.777, -0.003, 6.176], [1.258, 10.068, 6.175], [3.774, 5.035, 6.171], [1.259, 5.034, 6.176], [3.778, 7.552, 6.289], [1.262, 7.553, 6.288], [1.256, 2.516, 6.287], [3.768, 2.518, 6.281], [2.518, 10.069, 7.03], [5.035, -0.0, 7.029], [2.519, 5.038, 7.029], [5.032, 5.034, 7.024], [2.519, 7.556, 7.213], [5.039, 7.556, 7.213], [-0.007, 2.513, 7.207], [2.513, 2.516, 7.216], [2.517, 8.903, 8.026], [2.514, 1.166, 8.026], [2.518, 3.867, 8.024], [2.518, 6.207, 8.022], [-0.003, 3.864, 8.016], [5.034, 8.904, 8.023], [5.036, 6.203, 8.019], [5.034, 1.167, 8.024], [3.777, 9.262, 8.83], [1.26, 5.845, 8.828], [3.775, 0.805, 8.824], [1.257, 9.261, 8.831], [3.778, 4.226, 8.822], [1.254, 4.227, 8.821], [1.256, 0.809, 8.836], [3.776, 5.841, 8.824], [3.773, 8.842, 9.845], [1.257, 1.236, 9.846], [1.252, 8.829, 9.846], [3.779, 6.264, 9.838], [1.248, 3.805, 9.837], [1.252, 6.27, 9.846], [3.779, 3.807, 9.846], [3.776, 1.225, 9.847], [3.824, 2.548, 11.722], [2.243, 6.184, 12.071], [2.033, 8.802, 12.126], [1.339, 3.59, 12.449], [4.655, 0.023, 12.46], [4.717, 7.34, 12.755], [2.188, 1.136, 13.357], [3.964, 4.637, 13.41], [4.758, 2.163, 14.082], [1.31, 5.597, 14.27], [3.169, 8.866, 14.311], [3.876, 6.545, 15.246], [0.565, 9.832, 15.067], [2.204, 3.219, 15.092], [1.406, 7.524, 16.059], [3.134, 0.844, 16.003], [4.744, 4.123, 16.042], [4.001, 8.552, 16.988], [0.648, 1.765, 16.917], [2.259, 5.137, 16.965], [1.491, 9.553, 17.842], [3.128, 2.798, 17.835], [4.818, 6.153, 17.855], [2.334, 7.176, 18.719], [3.994, 0.508, 18.738], [0.594, 3.785, 18.692], [4.891, 8.198, 19.606], [1.507, 1.463, 19.658], [3.175, 4.774, 19.615], [2.378, 9.153, 20.51], [4.078, 2.457, 20.59], [0.703, 5.774, 20.458]]}}], "notes_on_the_results": {"notes": ["at hole barriers under 0.59 eV the Fermi level is inside r²SCAN's own valence band, whose holes may hold the barrier up", "the search could add or remove atoms at the chemical potentials given, as if from a reservoir, and the interface energy includes what that gained; had the two crystals been their only source, with pure elements left over, the same cells would give 2.19 J/m², or less if those elements reacted in turn"]}, "run_times": ["structure search with the learned potential PET-MAD (227 atoms): 2,133 s on 16 vCPUs (AMD EPYC).", "r²SCAN relaxation in our DFT code (227 atoms): 599 s on 16 vCPUs (Intel Xeon).", "r²SCAN single point in our DFT code (227 atoms): 1,990 s on 16 vCPUs (Intel Xeon)."]}